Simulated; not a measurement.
{"formula": "Zr3Ir2AuZn3", "space_group": "P-62m", "property": "Bader charges", "method": {"name": "r²SCAN, with Bader's analysis of the density", "program": "our DFT code", "known_error": "In our tests on over 100 crystals, our DFT code's and VASP's mean charges of an element differed by 0.01 e in the median, and by about 0.3 e at most, in perchlorates, where our DFT code's match a calculation with all the electrons."}, "notes": ["A Bader charge is not an oxidation state: in a salt it's usually smaller, and in an alloy it also counts how the atoms share the space.", "Our own script averages the atoms' charges, and gives any maximum of the density on a bond between two like atoms of a non-metal or metalloid to those atoms.", "Electrons between the atoms, as in an electride, count as an atom's unless the density has a maximum there.", "The values leave out spin–orbit coupling."], "structure": {"cell": {"a": 7.338, "c": 3.336}, "sites": [["Zr", "3f", 0.4037, 0, 0], ["Ir", "2d", "1/3", "2/3", 0.5], ["Au", "1a", 0, 0, 0], ["Zn", "3g", 0.725, 0, 0.5]], "relaxed_in": "r²SCAN", "starting_structure": "a calculated one from the Open Quantum Materials Database"}, "values": {"mean_charges_e": {"Zr": 1.69, "Ir": -1.92, "Au": -1.28, "Zn": 0.02}, "mean_basin_volumes_Å3": {"Zr": 13.7, "Ir": 24.2, "Au": 22.9, "Zn": 14.4}}, "ground_state": {"method": "r²SCAN", "program": "our DFT code", "energy_above_hull_meV_per_atom": 12, "magnetic_order": "none"}, "run_times": {"this_property": ["Our DFT code, r²SCAN single point with Bader charges (9 atoms, 735 k-points): 36 s on 4 vCPUs (AMD EPYC)."]}}